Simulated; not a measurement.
{"formula": "Ba2MgF6", "space_group": "I4/mmm", "property": "infrared spectrum", "method": {"name": "r²SCAN, from the harmonic vibrations at Γ and the Born charges", "program": "dft", "known_error": "In our tests of r²SCAN on 200 measured infrared and Raman lines of 41 crystals, half of the frequencies were within 1.6% and nine in ten within 7%, soft ones worst, but no intensity was compared with a measurement."}, "notes": ["By symmetry, the optical modes are 2A1g + B1g + 3Eg, seen in Raman spectra alone; 4A2u + 5Eu, seen in infrared spectra alone; and B2u, seen in neither.", "Only a few kinds of bond are examined in naming a mode's motion, so it may also stretch others.", "The lines are at their harmonic, transverse frequencies. Stability away from Γ wasn't calculated. Intensities are areas, averaged over directions and for a mole of the formula as it's written. A relative one has the largest as 100, and is null where symmetry forbids the line. Brackets give the direction of the field that is absorbed. Only the main shares of the kinetic energy are given.", "The remaining notes are on the crystal's structure and ground state.", "The gap of a halide in r²SCAN is typically 25 to 35% too narrow, by our tests."], "structure": {"cell": {"a": 4.034, "c": 16.385}, "sites": [["Ba", "4e", 0, 0, 0.3495], ["Mg", "2a", 0, 0, 0], ["F", "4c", 0, 0.5, 0], ["F", "4d", 0, 0.5, 0.25], ["F", "4e", 0, 0, 0.1174]], "relaxed_in": "r²SCAN", "starting_structure": "a calculated one, made by putting other elements into a structure from the Materials Project or the Crystallography Open Database and relaxing it with the learned potential PET-OMat"}, "values": {"infrared_active_lines": 9, "strongest_line_cm-1": 216, "its_intensity_km_per_mol": 488, "total_intensity_km_per_mol": 2191, "highest_polar_longitudinal_frequency_cm-1": 593, "lines": [{"frequency_cm-1": 81, "symmetry": "Eg", "relative_intensity": null, "raman_active": true, "kinetic_energy": "Ba 99%"}, {"frequency_cm-1": 87, "symmetry": "Eu (⊥ c)", "relative_intensity": 45, "raman_active": false, "kinetic_energy": "F 63%, Ba 21%, Mg 15%"}, {"frequency_cm-1": 88, "symmetry": "A2u (∥ c)", "relative_intensity": 39, "raman_active": false, "kinetic_energy": "F 62%, Ba 27%"}, {"frequency_cm-1": 153, "symmetry": "A1g", "relative_intensity": null, "raman_active": true, "kinetic_energy": "Ba 99%"}, {"frequency_cm-1": 164, "symmetry": "Eu (⊥ c)", "relative_intensity": 36, "raman_active": false, "kinetic_energy": "F 96%"}, {"frequency_cm-1": 171, "symmetry": "B2u", "relative_intensity": null, "raman_active": false, "kinetic_energy": "F 100%"}, {"frequency_cm-1": 184, "symmetry": "Eg", "relative_intensity": null, "raman_active": true, "kinetic_energy": "F 100%"}, {"frequency_cm-1": 216, "symmetry": "Eu (⊥ c)", "relative_intensity": 100, "raman_active": false, "kinetic_energy": "F 90%"}, {"frequency_cm-1": 236, "symmetry": "B1g", "relative_intensity": null, "raman_active": true, "kinetic_energy": "F 100%"}, {"frequency_cm-1": 276, "symmetry": "Eu (⊥ c)", "relative_intensity": 64, "raman_active": false, "kinetic_energy": "Mg 52%, F 48%"}, {"frequency_cm-1": 296, "symmetry": "Eg", "relative_intensity": null, "raman_active": true, "kinetic_energy": "F 99%"}, {"frequency_cm-1": 298, "symmetry": "A2u (∥ c)", "relative_intensity": 51, "raman_active": false, "kinetic_energy": "F 79%, Mg 20%"}, {"frequency_cm-1": 347, "symmetry": "A2u (∥ c)", "relative_intensity": 16, "raman_active": false, "kinetic_energy": "F 94%"}, {"frequency_cm-1": 407, "symmetry": "A1g", "relative_intensity": null, "raman_active": true, "kinetic_energy": "F 99%", "motion": "stretches Mg–F"}, {"frequency_cm-1": 439, "symmetry": "Eu (⊥ c)", "relative_intensity": 56, "raman_active": false, "kinetic_energy": "F 75%, Mg 25%", "motion": "stretches Mg–F"}, {"frequency_cm-1": 553, "symmetry": "A2u (∥ c)", "relative_intensity": 43, "raman_active": false, "kinetic_energy": "Mg 62%, F 38%", "motion": "stretches Mg–F"}]}, "ground_state": {"method": "r²SCAN", "program": "dft", "energy_above_hull_meV_per_atom": 7, "magnetic_order": "none"}, "notes_on_the_results": {"notes": ["The Born charges, as means over directions and each element's atoms, are 2.66 for Ba, 2.03 for Mg and −1.22 for F."]}, "run_times": {"this_property": ["r²SCAN DFPT Γ-point phonons, permittivity and Born charges with their ground state (9 atoms, 64 k-points, further k-points of its own for the field's response): 33 s on 4 vCPUs (AMD EPYC)."]}}